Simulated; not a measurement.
{"formula": "K5Pa3Se8", "space_group": "R-3m", "property": "band gap", "method": {"name": "HSE06, without phonons or spin–orbit coupling", "program": "dft", "known_error": "We have no test on such magnets, and in our tests on four magnetic dioxides of actinides HSE06 missed the measured gap by 0.3 eV on average."}, "notes": ["Whether the gap is direct is judged in the zone of the magnetic cell, which is twice as large as the crystal's primitive cell and folds its bands.", "Spin–orbit coupling, which is left out, splits a partly filled f shell, and may change this gap markedly.", "The remaining notes are on the crystal's structure and ground state.", "Few compounds of Pa have been made, so a missing competing phase is likelier than usual.", "A partly filled 5f shell has several states in r²SCAN, and a calculation can end in one that is up to 0.1 eV per atom above the lowest, with another gap and another ranking of the magnetic orders.", "r²SCAN puts the filled 5f levels of protactinium too high and the empty ones too low, so the real gap may be much wider than r²SCAN's.", "r²SCAN+rVV10 can choose the wrong magnetic order, or give one to a crystal that really has none."], "caution": "The crystal's structure or ground state is in some doubt; see the notes after the results.", "structure": {"cell": {"a": 8.67, "c": 22.599}, "sites": [["K", "3a", 0, 0, 0], ["K", "3b", 0, 0, 0.5], ["K", "9d", 0.5, 0, 0.5], ["Pa", "9e", 0.5, 0, 0], ["Se", "6c", 0, 0, 0.2626], ["Se", "18h", 0.1545, 0.8455, 0.5961]], "relaxed_in": "r²SCAN+rVV10", "starting_structure": "a calculated one from the Alexandria database"}, "values": {"band_gap_eV": 0.32, "gap_type": "indirect", "least_direct_gap_eV": 0.44, "band_gap_with_spin_orbit_eV": null}, "ground_state": {"method": "r²SCAN+rVV10", "program": "dft", "energy_above_hull_meV_per_atom": 44, "band_gap_eV": 0.3, "band_gap_with_spin_orbit_eV": 0.24, "magnetic_order": "antiferromagnetic"}, "notes_on_the_results": {"notes": ["HSE06 with spin–orbit coupling isn't set up here for magnets. The change that the coupling makes in r²SCAN+rVV10 would leave a gap of 0.27 eV, but what it does to this partly filled shell there needn't hold in HSE06.", "The remaining notes are on the crystal's structure and ground state.", "The ground state's moments on protactinium are the spins alone, without the orbital moments that spin–orbit coupling brings. The real moments on protactinium, and their order, may be quite different, or they may vanish.", "In its magnetic order, a distortion strains the crystal by up to 0.4% and shifts atoms by up to 0.05 Å, which is averaged out in the structure that is given.", "The ground state's band edges weren't searched for again with spin–orbit coupling, so its gap with that may be too wide."]}, "run_times": {"this_property": ["HSE06 single point with band energies, 3 runs (32 atoms, 8 k-points, spin-polarised): from 46 min (bands at 5 k-points) to 84 min (bands at 4 k-points) on 32 vCPUs (Intel Xeon), summing to 3.0 h.", "PBEsol+U single point (32 atoms, 4 k-points, spin-polarised): 21 min on 4 vCPUs (Intel Xeon).", "PBEsol+U search for the lowest filling of the orbitals, with its SCF unconverged (32 atoms, 4 k-points, spin-polarised, light settings): 9.2 min on 4 vCPUs (Intel Xeon).", "Together these used 97 vCPU-hours."]}}